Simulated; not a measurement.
{"formula": "GdPuH2I4", "space_group": "P-6m2", "property": "relaxed structure and formation energy", "method": {"name": "r²SCAN+rVV10", "program": "dft", "known_error": "On compounds of Pa to Cm in our tests, with or without rVV10, it missed over 50 measured formation enthalpies by 0.07 to 0.08 eV per atom and 147 volumes by 2.2% on average."}, "notes": ["A learned potential took the relaxation's first steps, and DFT finished it. No distortion of lower symmetry was looked for, except any that an order of spins or orbitals brings, so the crystal may be unstable against one.", "The hull is built from a list of measured and predicted phases of these elements, in the same method. Most of those were relaxed by a learned potential and then loosely by DFT, which in a few left the potential's cell as it was.", "In our tests the cohesive energies of Th to Cm missed by up to 1 eV per atom.", "The density takes Pu's mass number as 244.", "The formation energy leaves out zero-point energy, which matters with so much hydrogen.", "A label such as H1 counts that element's sites, in the structure's order.", "Our list of phases has no other structure of this formula, so none was compared.", "A partly filled 5f shell has several states in r²SCAN, and a calculation can end in one that is up to 0.1 eV per atom above the lowest, with another gap and another ranking of the magnetic orders.", "The moments on plutonium are the spins alone, without the orbital moment, which opposes the spin and is usually as large or larger. The real moments on plutonium, and their order, may be quite different, or they may vanish. With five 5f electrons plutonium's real moment is about 1 μB at most, and with six it is zero, so a larger spin here doesn't mean a larger real moment.", "Plutonium has no stable isotope, so this crystal is radioactive.", "r²SCAN+rVV10 can choose the wrong magnetic order, or give one to a crystal that really has none."], "caution": "Some of these results are doubtful; see the notes after them.", "structure": {"cell": {"a": 4.045, "c": 15.452}, "sites": [["Gd", "1a", 0, 0, 0], ["Pu", "1b", 0, 0, 0.5], ["H", "1c", "1/3", "2/3", 0], ["H", "1f", "2/3", "1/3", 0.5], ["I", "2h", "1/3", "2/3", 0.3604], ["I", "2i", "2/3", "1/3", 0.1368]], "relaxed_in": "r²SCAN+rVV10", "before_relaxation": {"source": "a calculated one from the Open Quantum Materials Database", "space_group": "P-6m2", "cell": {"a": 4.037, "c": 16.286}, "sites": [["Gd", "1a", 0, 0, 0], ["Pu", "1b", 0, 0, 0.5], ["H", "1c", "1/3", "2/3", 0], ["H", "1f", "2/3", "1/3", 0.5], ["I", "2h", "1/3", "2/3", 0.3685], ["I", "2i", "2/3", "1/3", 0.1306]]}}, "values": {"formation_energy_eV_per_atom": -1.303, "energy_above_hull_meV_per_atom": 0, "cohesive_energy_eV_per_atom": 3.61, "band_gap_eV": 0.67, "gap_is_direct": true, "least_direct_gap_eV": 0.67, "density_g_per_cm3": 6.91, "volume_Å3_per_atom": 27.37, "magnetic_order": "antiferromagnetic", "kind_of_order_is_decided_in_this_method": true, "net_moment_μB_per_formula_unit": 0.0, "dimensions_of_bonding": 2, "is_polar": false, "nearest_neighbours_Å": {"Gd–H": 2.34, "Pu–H": 2.34, "Gd–I": 3.15, "Pu–I": 3.18}, "neighbours": {"Gd": "3 H at 2.34 Å and 6 I at 3.15 Å", "Pu": "3 H at 2.34 Å and 6 I at 3.18 Å [PuH₃I₆ tricapped trigonal prism]", "H1": "3 Gd at 2.34 Å", "H2": "3 Pu at 2.34 Å", "I1": "3 Pu at 3.18 Å", "I2": "3 Gd at 3.15 Å"}, "lowest_mixture_of_other_formulas": [{"formula": "GdHI2", "space_group": "P6_3/mmc", "share_of_atoms": 0.5, "formation_energy_eV_per_atom": -1.388, "structure_is_from": "OQMD"}, {"formula": "PuHI2", "space_group": "R3m", "share_of_atoms": 0.5, "formation_energy_eV_per_atom": -1.219, "structure_is_from": "Alexandria"}], "energy_above_that_mixture_meV_per_atom": 0}, "notes_on_the_results": {"notes": ["Through its 3 H and 6 I, Gd shares faces with 6 Gd. Through its 3 H and 6 I, Pu shares faces with 6 Pu.", "The strongest bonds, judged by their lengths, form layers, and the shortest contact between those is I–I at 4.17 Å.", "The formation energy is relative to ferromagnetic hcp Gd, distorted δ-Pu (not its usual form, antiferromagnetic in r²SCAN+rVV10, unlike the real metal), H₂ molecules and solid I₂.", "In its magnetic order, a distortion shifts atoms by up to 0.01 Å, which is averaged out in the structure that is given.", "Its gap is called direct or indirect in the zone of the magnetic cell, which is twice as large as the crystal's primitive cell and folds its bands. r²SCAN puts the filled 5f levels of plutonium too high and the empty ones too low, so the real gap may be much wider than r²SCAN's, as it was by 1.5 to 2 eV in our tests of three dioxides. Spin–orbit coupling, which is left out, splits the 5f bands of plutonium, and may change the band gap markedly.", "Its bands and formation energy have no values with spin–orbit coupling, since the further runs for that didn't find the crystal's gap again, even without the coupling. In r²SCAN+rVV10 their gaps are 0.42 eV with it and 0.47 eV without it, on their own k-mesh."]}, "run_times": {"relaxation_and_ground_state": ["The learned potential PET-OMat, first guess at the structure, which DFT may not use (8 atoms): 7 s on 4 vCPUs (AMD EPYC).", "r²SCAN+rVV10 single point, 5 runs (spin-polarised): from 71 s (8 atoms, 98 k-points, light settings) to 2.0 min (8 atoms, 72 k-points) on 4 vCPUs (Intel Xeon), summing to 7.3 min.", "r²SCAN+rVV10 single point, 8 runs (spin-polarised, light settings): from 36 s (16 atoms, 64 k-points) to 4.7 min (32 atoms, 32 k-points) on 16 vCPUs, summing to 16 min.", "r²SCAN+rVV10 relaxation, 8 runs (spin-polarised): from 65 s (8 atoms, 576 k-points, 2 steps) to 51 min (32 atoms, 108 k-points, 5 steps) on 16 vCPUs, summing to 98 min.", "r²SCAN+rVV10 single point with band energies, 4 runs (16 atoms, spin-polarised): from 30 s (24 k-points, bands at 11 k-points) to 12 min (216 k-points, bands at 90 k-points) on 16 vCPUs, summing to 23 min.", "r²SCAN+rVV10+SOC single point with band energies, 2 runs (16 atoms, 24 k-points): 6.8 min (bands at 11 k-points) and 13 min (with a search for the band edges over many further k-points) on 16 vCPUs.", "Together these used 42 vCPU-hours."]}}